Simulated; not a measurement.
{"formula": "CoF2", "space_group": "P4_2/mnm", "property": "the elastic constants, and the bulk, shear and Young's moduli", "method": {"name": "small strains, starting from the crystal as relaxed in vdW-DF-cx", "program": "VASP 6.6.1", "run_in": "vdW-DF-cx", "as_run": ["VASP strained the relaxed crystal, in vdW-DF-cx."], "in_general": "The cell is strained slightly along each independent direction, its atoms are relaxed, and the elastic constants are read from the stresses, in the ground state's own method and magnetic order. The moduli are Hill's means for a dense polycrystal at 0 K. They say how a perfect crystal gives at first, and nothing of when it yields or breaks. Our DFT code, VASP or ABINIT gives the forces and stresses, and our own scripts fit the constants to them. Outside our DFT code they also relax the atoms, and they correct VASP's stress for its cutoff."}, "notes": ["VASP strained the relaxed crystal, in vdW-DF-cx."], "caution": "Some of these results are doubtful; see the notes after them.", "values": {"bulk_modulus_in_GPa": 110, "shear_modulus_in_GPa": 35, "Young's_modulus_in_GPa": 95}, "structure": {"cell": {"a": 4.646, "c": 3.207}, "sites": [["Co", "2a", 0, 0, 0], ["F", "4f", 0.3036, 0.3036, 0]], "relaxed_in": "vdW-DF-cx", "starting_structure": "a measured one from the Crystallography Open Database"}, "notes_on_the_results": {"notes": ["Elastic constants in GPa (atoms relaxed under strains of about 1%, x along a and y in the plane of a and b, averaged over magnetic domains): C₁₁ = 124, C₁₂ = 99.4, C₁₃ = 91.3, C₃₃ = 196, C₄₄ = 35.2, C₆₆ = 83.1.", "A polycrystal, by Hill's mean: bulk modulus 110 GPa, shear modulus 34.9 GPa, Young's modulus 94.7 GPa, Poisson's ratio 0.36. The crystal is so anisotropic that the mean is only a rough guide, since Reuss's and Voigt's bounds put the shear modulus between 28.4 and 41.4 GPa."]}, "run_times": {"this_calculation": ["The learned potential PET-OMat, finite-difference Hessian to precondition DFT's relaxation, 9 runs (12 atoms): 8 to 11 s each on 4 vCPUs (AMD EPYC), summing to 90 s.", "VASP, vdW-DF-cx relaxation in a fixed cell for the elastic constants, 9 runs (12 atoms, 1,300 k-points, spin-polarised): from 52 min (2 steps) to 5.8 h (4 steps) on 16 vCPUs, summing to 25 h.", "Together these used 398 vCPU-hours."]}}